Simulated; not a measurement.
{"formula": "YTe2", "space_group": "Immm", "property": "band gap", "method": {"name": "HSE06, without phonons or spin–orbit coupling, but for the values that name the coupling", "program": "our DFT code", "known_error": "In our tests HSE06 closed several narrow gaps, of up to 0.3 eV, and an optical one of 0.75 eV. A zero can also be false where the real crystal has a lower symmetry."}, "notes": ["The calculation keeps the crystal's symmetry, so it could miss a gap that needs orbitals or charges to order, or atoms to pair."], "values": {"band_gap_eV": 0.0, "band_gap_with_spin_orbit_eV": 0.0}, "structure": {"cell": {"a": 4.217, "b": 5.999, "c": 14.413}, "sites": [["Y", "4i", 0, 0, 0.3614], ["Te", "4g", 0, 0.2506, 0], ["Te", "4j", 0.5, 0, 0.2097]], "relaxed_in": "r²SCAN+rVV10", "starting_structure": "a calculated one from the Alexandria database"}, "ground_state": {"method": "r²SCAN+rVV10", "program": "our DFT code", "energy_above_hull_meV_per_atom": 21, "band_gap_eV": 0.0, "band_gap_with_spin_orbit_eV": 0.0, "magnetic_order": "none"}, "notes_on_the_results": {"notes": ["When HSE06 is made self-consistent with spin–orbit coupling, there is still no gap.", "The remaining notes are on the crystal's structure and ground state.", "Only estimates put some other structures of this formula higher, so one may still be lower. They rest on stored DFT results in our DFT code's r²SCAN and VASP's r²SCAN+rVV10, shifted by a fit to the scale of our DFT code's r²SCAN+rVV10. Only the shift depends on structures that a learned potential relaxed."]}, "run_times": {"this_property": ["Our DFT code, HSE06 single point with band energies (6 atoms, 135 k-points, bands at 9 k-points): 34 s on 16 vCPUs (AMD EPYC).", "Our DFT code, r²SCAN+SOC single point with band energies (6 atoms, 200 k-points, with a search for the band edges over many further k-points): 12 s on 16 vCPUs (AMD EPYC).", "Our DFT code, HSE06+SOC single point with band energies (6 atoms, 135 k-points, bands at 3 k-points): 2.1 min on 32 vCPUs (AMD EPYC).", "Our DFT code, r²SCAN single point, 2 runs (6 atoms): 6 s (48 k-points) and 13 s (480 k-points) on 4 vCPUs (AMD EPYC).", "Our DFT code, r²SCAN single point with band energies (6 atoms, 240 k-points, bands at 233 k-points): 8 s on 16 vCPUs (AMD EPYC).", "Together these used 83 vCPU-minutes."]}}